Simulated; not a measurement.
{"formula": "Sc2Ir4GaAl", "space_group": "P4/mmm", "property": "plasma frequency and Fermi velocity", "method": {"name": "r²SCAN", "program": "The DFT code and BoltzTraP2 26.3.1", "known_error": "In our tests on 28 metals, its plasma frequencies missed the measured ones by 13% in the median and were mostly too high, most of all in the magnets Fe and FeSn, at 1.7 and 2.6 times the measured."}, "notes": ["BoltzTraP2 interpolated the bands from 7260 irreducible k-points. The sums over the Fermi surface are at 300 K, without spin–orbit coupling. The plasma frequency is Drude's, unscreened. All electrons are taken to have one mean free path λ, which isn't calculated. Correlations that make electrons heavier are left out."], "values": {"plasma_frequency_eV": 1.93, "rms_fermi_velocity_1e5_m_per_s": 5.42, "resistivity_times_mean_free_path_1e-16_ohm_m2": 76.9, "lowest_plasma_frequency_eV": 1.92, "highest_plasma_frequency_eV": 1.96, "resistivity_times_mean_free_path_along_best_axis_1e-16_ohm_m2": 74.2, "resistivity_times_mean_free_path_along_worst_axis_1e-16_ohm_m2": 78.4}, "structure": {"cell": {"a": 4.389, "c": 6.208}, "sites": [["Sc", "1a", 0, 0, 0], ["Sc", "1d", 0.5, 0.5, 0.5], ["Ir", "4i", 0, 0.5, 0.2478], ["Ga", "1b", 0, 0, 0.5], ["Al", "1c", 0.5, 0.5, 0]], "relaxed_in": "r²SCAN", "starting_structure": "a calculated one from the Open Quantum Materials Database"}, "ground_state": {"method": "r²SCAN", "program": "dft", "energy_above_hull_meV_per_atom": 0, "magnetic_order": "none"}, "notes_on_the_results": {"notes": ["The plasma frequency is 1.92 eV in the ab plane and 1.96 along c, with a root mean square of 1.93. On their own k-mesh, these sums have 0.073 states per eV and atom at the Fermi level.", "The resistivity times λ is 78.4 × 10⁻¹⁶ Ω m² in the ab plane and 74.2 along c, with a harmonic mean of 76.9."]}, "run_times": {"this_property": ["r²SCAN single point with band energies, 2 runs (8 atoms, 392 k-points): 17 s (bands at 75 k-points) and 22 s (bands at 168 k-points) on 4 vCPUs (AMD EPYC).", "r²SCAN single point with band energies, 14 runs (8 atoms, 392 k-points): from 10 s (bands at 320 k-points) to 29 s (bands at 1,452 k-points) on 16 vCPUs (AMD EPYC), summing to 4.0 min.", "BoltzTraP2, band interpolation and Boltzmann transport, 5 runs (8 atoms, 7 bands): from 11 s (75 irreducible k-points) to 69 s (2,640 irreducible k-points) on 4 vCPUs (Intel Xeon), summing to 2.5 min.", "BoltzTraP2, band interpolation and Boltzmann transport (8 atoms, 7 bands, 7,260 irreducible k-points): 4.7 min on 32 vCPUs (Intel Xeon).", "Together these used 3.8 vCPU-hours."]}}